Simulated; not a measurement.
{"formula": "Sr2RhAu", "space_group": "Amm2", "property": "Bader charges", "method": {"name": "r²SCAN, with Bader's analysis of the density", "program": "our DFT code", "known_error": "In our tests on over 100 crystals, our DFT code's and VASP's mean charges of an element differed by 0.01 e in the median, and by about 0.3 e at most, in perchlorates, where our DFT code's match a calculation with all the electrons."}, "notes": ["A Bader charge is not an oxidation state: in a salt it's usually smaller, and in an alloy it also counts how the atoms share the space.", "Our own script averages the atoms' charges, and gives any maximum of the density on a bond between two like atoms of a non-metal or metalloid to those atoms.", "Electrons between the atoms, as in an electride, count as an atom's unless the density has a maximum there.", "The values leave out spin–orbit coupling."], "values": {"mean_charges_e": {"Sr": 1.3, "Rh": -1.34, "Au": -1.27}, "mean_basin_volumes_Å3": {"Sr": 20.8, "Rh": 34.1, "Au": 34.4}}, "structure": {"cell": {"a": 4.499, "b": 4.349, "c": 11.25}, "sites": [["Sr", "2a", 0, 0, 0], ["Sr", "2b", 0.5, 0, 0.2822], ["Rh", "2a", 0, 0, 0.708], ["Au", "2b", 0.5, 0, 0.5741]], "relaxed_in": "r²SCAN", "starting_structure": "a calculated one from the Alexandria database"}, "ground_state": {"method": "r²SCAN", "program": "our DFT code", "energy_above_hull_meV_per_atom": 45, "magnetic_order": "none"}, "run_times": {"this_property": ["Our DFT code, r²SCAN single point with Bader charges (4 atoms, 1,944 k-points): 62 s on 4 vCPUs (Intel Xeon)."]}}